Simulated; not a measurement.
{"formula": "ScMg16Al12", "space_group": "I-43m", "property": "plasma frequency and Fermi velocity", "method": {"name": "r²SCAN", "program": "The DFT code and BoltzTraP2 26.3.1", "known_error": "In our tests on 28 metals, its plasma frequencies missed the measured ones by 13% in the median and were mostly too high, most of all in the magnets Fe and FeSn, at 1.7 and 2.6 times the measured."}, "notes": ["BoltzTraP2 interpolated the bands from 256 irreducible k-points. The sums over the Fermi surface are at 300 K, without spin–orbit coupling. The plasma frequency is Drude's, unscreened. All electrons are taken to have one mean free path λ, which isn't calculated. Correlations that make electrons heavier are left out."], "caution": "The crystal's structure or ground state is in some doubt; see the notes after the results.", "structure": {"cell": {"a": 10.43}, "sites": [["Sc", "2a", 0, 0, 0], ["Mg", "8c", 0.1755, 0.1755, 0.1755], ["Mg", "24g", 0.1425, 0.1425, 0.4609], ["Al", "24g", 0.0899, 0.0899, 0.7244]], "relaxed_in": "r²SCAN", "starting_structure": "a calculated one from the Materials Project"}, "values": {"plasma_frequency_eV": 3.73, "rms_fermi_velocity_1e5_m_per_s": 5.23, "resistivity_times_mean_free_path_1e-16_ohm_m2": 21.0}, "ground_state": {"method": "r²SCAN", "program": "dft", "energy_above_hull_meV_per_atom": 18, "magnetic_order": "none"}, "notes_on_the_results": {"notes": ["On their own k-mesh, these sums have 0.38 states per eV and atom at the Fermi level.", "The remaining notes are on the crystal's structure and ground state.", "Learned potentials relaxed some other structures of this formula and put them higher, and DFT didn't calculate them, so one may still be lower."]}, "run_times": {"this_property": ["r²SCAN single point with band energies, 7 runs (29 atoms, 5×5×5 k-mesh): from 24 s (bands at 10 k-points) to 89 s (bands at 320 k-points) on 16 vCPUs, summing to 6.4 min.", "BoltzTraP2, band interpolation and Boltzmann transport, 4 runs (29 atoms): from 6 s (11 bands, 10 irreducible k-points) to 7 s (13 bands, 256 irreducible k-points) on 4 vCPUs (Intel Xeon), summing to 27 s.", "Together these used 1.7 vCPU-hours."]}}